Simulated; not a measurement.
{"property": "the formation energy and dipole of a step, from a vicinal face", "crystal": "bcc Mo", "terrace": "(211)", "step": "the step along [-111]", "vicinal_face": "(523)", "PBEsol_sizes_ang": {"terraces' width": 11.06, "step's period": 2.71, "step's height": 1.28}, "series": ["The step along [-111] on Mo(211), by the terraces' width", "The step along [-111] between (211) terraces, on the (523) faces of bcc crystals, by the crystal"], "method": "Plane-wave PAW DFT in VASP 6.6.1, in r²SCAN+rVV10, PBEsol, RPBE and LDA, with the dataset Mo_pv (made for PBE), a cutoff of 400 eV and 0.3 eV of first-order Methfessel–Paxton smearing, from which the energies are extrapolated to none. In rVV10, b is 11.95. PBEsol relaxed the atoms, keeping their symmetry, until no force passed 0.007 eV/Å, with rough real-space projectors and 26 k-points in the whole zone. Each method's energy is a single point on that structure, stretched to the method's own bulk lattice, on 126 k-points in PBEsol and as dense a mesh in the others. Each slab's energy includes a small correction for the truncation of its Ewald sum. The runs have no spin. There is no spin–orbit, zero-point or thermal term. No reconstruction was tried, though some real faces and edges have one.", "definitions": "A vicinal face is a regular staircase of terraces and steps, each one layer high. The step's energy is the face's energy less that of its terraces, for each period or length of step, so it includes the steps' interaction at this spacing. The terraces' part is read from a straight line through the energies of relaxed flat slabs of 6 to 20 layers, whose single points have 910 k-points, at as many Mo atoms for the area projected on the terrace. That fit, and the mean that gives the terrace's work function, weight the thicker slabs more. The dipole is the fall in the work function from the flat terrace's, times the face's area for each period of step and the vacuum's permittivity, and is positive with its positive end outward. Each slab was cut from the bulk crystal with a centre of inversion, so that its two faces are alike, and no atom is held. Lengths are in Å, and atoms are listed from the outermost in. Neighbours are those within 3.25 Å as cut. An atom's move and the mean change in its distances to them are from the slab as cut. Its d centre is the mean energy of its filled d states, relative to the Fermi level.", "known_errors": "This method missed our check against 13 measured step energies, some of which are free energies at high temperature. r²SCAN+rVV10's median error was 17% (PBEsol 11%, LDA 14%, RPBE 41%), within our mark of 20%, but only 61% of clearly different pairs came in the right order, where we asked for 80%. Its eight values on Cu, Ag, Pt and Pb were all within 20%, and two on TiN(100) within 31%. On Nb(110) it was five times the measured value, whose surface probably held oxygen. Its dipoles were 28% under the measured one on Cu(111), and 76% under on Pt(111). In PBEsol tests, steps' energies on Cu(111), Cu(100), Ru(0001), Mo(110) and Ir(111) stayed within ±1.5% in slabs 16 to 24 Å thick. Al's were up to 17% higher at 18 Å than at 24 Å with a denser k-mesh and wider smearing, and their dipoles were up to 3.5 times as large, or of the other sign. From 24 to 36 Å, four of Al's then stayed within ±3%, though their dipoles still moved by 10 to 28%. One on Ir(110) varied by ±9% from 18 to 30 Å, one on Pb(100) by ±10% from 18 to 24 Å, and one on Pb(111) by ±13% from 18 to 36 Å. On wide terraces of Cu and Ag, a k-mesh 1.7 times as dense each way moved them by 1 to 3%. Relaxing in each method moved those on Cu, Ru, Mo and TiN(100) by at most 0.5%. None of 13 steps found a lower structure when shaken in a cell twice as long.", "step_energy_meV_per_period": {"r²SCAN+rVV10": 205, "PBEsol": 182, "RPBE": 174, "LDA": 185}, "step_energy_meV_per_ang": {"r²SCAN+rVV10": 75.4, "PBEsol": 67.3, "RPBE": 63.4, "LDA": 68.7}, "agreement": "The methods agree on its sign, and their range is 17% of their mean.", "changes_in_PBEsol's_energy_per_period_in_numerical_checks": {"a slab about 13 Å thick in place of 18": "+17 meV (10%)", "a k-mesh about 1.25 times as coarse each way": "-1 meV (0%)", "the two flat slabs of the nearest thicknesses in place of the line through all": "-10 meV (6%)"}, "trial_with_spin": "In r²SCAN+rVV10, on the relaxation's k-mesh and begun with 1 μB on each transition-metal atom, the thinner slab kept no moment over 0.05 μB.", "vicinal_face's_surface_energy_J_per_m2": {"r²SCAN+rVV10": 3.576, "PBEsol": 3.358, "RPBE": 2.819, "LDA": 3.458}, "vicinal_face's_work_function_eV": {"r²SCAN+rVV10": 4.24, "PBEsol": 4.24, "RPBE": 3.97, "LDA": 4.45}, "step_dipole_debye_per_period": {"r²SCAN+rVV10": -0.043, "PBEsol": -0.047, "RPBE": -0.049, "LDA": -0.047}, "change_in_PBEsol's_dipole_on_the_thinner_slab": "-0.006 debye (12%)", "in_PBEsol": {"missing_neighbours_per_period_beyond_the_terraces'": 0.0, "estimate_from_the_terrace's_energy_and_square_roots_of_neighbour_counts_meV_per_period": -33, "fall_in_the_step's_energy_by_relaxation_meV_per_period": -78, "slab": {"face": "(523)", "atoms": {"Mo": 35}, "thickness_in_the_terrace's_layers": 14.0, "cell_ang": [[2.709, 0.0, 0.0], [0.903, 11.133, 0.0], [0.0, 0.0, 29.3]], "upper_face's_atoms_that_lack_neighbours": ["Mo at 2.68 7.93 23.07; 8 neighbours; moved by -0.02 +0.02 -0.21; bonds -2.8%; d centre -2.21 eV", "Mo at 2.67 3.54 22.60; 8 neighbours; moved by -0.04 +0.03 -0.17; bonds -2.9%; d centre -2.19 eV", "Mo at 0.86 10.26 22.17; 10 neighbours; moved by -0.04 +0.00 -0.09; bonds -1.7%; d centre -2.40 eV", "Mo at 0.87 5.86 21.77; 12 neighbours; moved by -0.03 +0.00 +0.02; bonds -1.0%; d centre -2.62 eV", "Mo at 0.91 1.46 21.29; 12 neighbours; moved by +0.01 -0.01 +0.04; bonds -0.7%; d centre -2.54 eV"]}}, "terrace's_surface_energy_J_per_m2": {"r²SCAN+rVV10": 3.491, "PBEsol": 3.283, "RPBE": 2.747, "LDA": 3.381}, "terrace's_work_function_eV": {"r²SCAN+rVV10": 4.19, "PBEsol": 4.18, "RPBE": 3.92, "LDA": 4.39}, "bulk_lattices_ang": {"r²SCAN+rVV10": {"a": 3.149}, "PBEsol": {"a": 3.128}, "RPBE": {"a": 3.174}, "LDA": {"a": 3.113}}, "run_times": ["r²SCAN+rVV10 fit of a bulk lattice, in VASP (1 atoms): 108 s on 16 vCPUs (AMD EPYC).", "PBEsol fit of a bulk lattice, in VASP (1 atoms): 34 s on 16 vCPUs (AMD EPYC).", "RPBE fit of a bulk lattice, in VASP (1 atoms): 27 s on 16 vCPUs (Intel Xeon).", "LDA fit of a bulk lattice, in VASP (1 atoms): 26 s on 16 vCPUs (Intel Xeon).", "PBEsol relaxation of a slab, in VASP (35 atoms): 688 s on 32 vCPUs (AMD EPYC).", "r²SCAN+rVV10 single point of a slab, in VASP (35 atoms): 2,870 s on 32 vCPUs (AMD EPYC).", "PBEsol relaxation of a slab, in VASP, 16 runs (6 to 25 atoms): 292 to 5,462 s each on 16 vCPUs (AMD EPYC, Intel Xeon).", "r²SCAN+rVV10 single point of a slab, in VASP, 16 runs (6 to 25 atoms): 467 to 6,709 s each on 16 vCPUs (AMD EPYC).", "PBEsol single point of a slab, in VASP, 2 runs (35 atoms): 1,419 to 1,911 s each on 32 vCPUs (AMD EPYC, Intel Xeon).", "PBEsol single point of a slab, in VASP, 19 runs (6 to 25 atoms): 242 to 5,190 s each on 16 vCPUs (AMD EPYC).", "RPBE single point of a slab, in VASP (35 atoms): 2,148 s on 32 vCPUs (AMD EPYC).", "RPBE single point of a slab, in VASP, 16 runs (6 to 20 atoms): 222 to 4,113 s each on 16 vCPUs (AMD EPYC).", "LDA single point of a slab, in VASP (35 atoms): 1,835 s on 32 vCPUs (AMD EPYC).", "LDA single point of a slab, in VASP, 18 runs (6 to 20 atoms): 207 to 3,438 s each on 16 vCPUs (AMD EPYC, Intel Xeon)."]}